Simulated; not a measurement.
{"formula": "KYbSiS4", "space_group": "P2_1", "property": "relaxed structure and ground state", "method": {"name": "PBE+D3", "program": "dft", "in_general": "The crystal is relaxed with density functional theory in a plane-wave PAW code, using PBE+D3, with spin. That is PBE, a GGA functional, with the D3(BJ) correction for dispersion forces. DFT starts from a learned potential's guess (PET-MAD or PET-OMat) where that lies near the starting structure, and from the starting structure too where the guess goes far. A few collinear magnetic orders are tried wherever a moment survives, and the relaxation keeps the starting symmetry unless such an order lowers it. All this is at 0 K, for perfectly ordered crystals, without zero-point energy, spin–orbit coupling or a Hubbard U.", "caveats": ["The ground state's runs didn't search the filling of the open d or f shell, so a state of lower energy, perhaps with a gap, may have been missed."]}, "notes": ["Yb's 4f electrons are in the valence. Functionals often place such levels poorly, and we haven't tested PBE+D3 on them."], "caution": "Some of these results are doubtful; see the notes after them.", "structure": {"cell": {"a": 6.361, "b": 6.428, "c": 8.526, "beta": 108.45}, "sites": [["K", "2a", 0.2285, 0, 0.4356], ["Yb", "2a", 0.2668, 0.971, 0.9465], ["Si", "2a", 0.2823, 0.5153, 0.1786], ["S", "2a", 0.0761, 0.5661, 0.9318], ["S", "2a", 0.0896, 0.517, 0.3384], ["S", "2a", 0.4691, 0.2517, 0.7744], ["S", "2a", 0.4843, 0.2437, 0.2084]], "relaxed_in": "PBE+D3", "starting_structure": "a measured one from the Crystallography Open Database", "before_relaxation": {"space_group": "P2_1", "cell": {"a": 6.316, "b": 6.557, "c": 8.571, "beta": 108.09}, "sites": [["K", "2a", 0.2301, 0, 0.4358], ["Yb", "2a", 0.2693, 0.9786, 0.9505], ["Si", "2a", 0.2821, 0.5157, 0.174], ["S", "2a", 0.0746, 0.5715, 0.931], ["S", "2a", 0.0833, 0.5148, 0.3298], ["S", "2a", 0.4751, 0.2507, 0.7815], ["S", "2a", 0.4825, 0.2515, 0.2002]]}}, "values": {"volume_Å3_per_atom": 23.62, "density_g_per_cm3": 3.7, "formation_energy_eV_per_atom": -1.328, "band_gap_eV": 0.0, "magnetic_order": "ferromagnetic", "net_spin_moment_μB_per_formula_unit": 0.94, "largest_atomic_spin_moment_μB": 0.57}, "measured": ["Measured at 298 K: a = 6.316 Å, b = 6.557 Å, c = 8.571 Å and β = 108.09° (Zeitschrift für Kristallographie - New Crystal Structures 220, 293, 2005; COD 8102900). The relaxed volume is 2.0% smaller. In the measured cell, the relaxed fractional coordinates put every atom within 0.08 Å of its measured place."], "notes_on_the_results": {"notes": ["Relaxed KYbSiS₄: space group P2_1, 14 atoms in the primitive cell, 23.62 Å³ per atom, 3.70 g/cm³", "Neighbours: K has 8 S at 3.15 to 3.47 Å [1 more S at 4.15 Å]. Yb has 7 S at 2.76 to 2.87 Å. Si has 4 S (1 at 2.10, 1 at 2.12 and 2 at 2.14 Å) [SiS₄ tetrahedron, angles 100 to 115°]. S1 has 1 Si at 2.12 Å, 2 Yb at 2.76 and 2.86 Å and 1 K at 3.15 Å. S2 has 1 Si at 2.10 Å, 1 Yb at 2.76 Å and 3 K (1 at 3.21, 1 at 3.26 and 1 at 3.47 Å). S3 and S4 have 1 Si at 2.14 Å, 2 Yb at 2.78 to 2.87 Å and 2 K at 3.24 to 3.43 Å. The shortest Yb–Si distance is 3.33 Å and K–Si 3.75 Å.", "DFT ends in this structure both from the starting structure and from a learned potential's guess.", "Formation energy: −1.328 eV per atom, from bcc K (space group Im-3m), fcc Yb (space group Fm-3m), Si (space group Fd-3m) and orthorhombic S₈ (space group Fddd).", "Magnetism: undecided, since the lowest states are too close to rank with confidence. One has opposed spins and no net moment, and the results here are for another, which is ferromagnetic, with a net moment of 0.94 μB per formula unit (μ₀M = 0.066 T). The moments within atomic spheres, whose radii are about 0.4 of each atom's shortest bond and so grow with it, are Yb 0.57, S1 0.04, S2 0.03, S3 0.06, S4 0.07 μB.", "This is the lowest state found from 11 collinear starts. On the structure relaxed from parallel spins, rougher runs with fewer k-points give the states these energies in meV per Yb, by the share of Yb–Yb pairs that are opposed: parallel, 0; half at 4.27 Å, half at 4.96 Å, none at 6.36 Å and half at 7.97 Å, +0.8; none at 4.27 Å, none at 4.96 Å, none at 6.36 Å and all at 7.97 Å, +1.0; half at 4.27 Å, half at 4.96 Å, all at 6.36 Å and half at 7.97 Å, +1.5; all at 4.27 Å, all at 4.96 Å, none at 6.36 Å and all at 7.97 Å, +2.5. With the full k-points, and relaxed only where that promised a gain, the best other state lies 0.8 meV per Yb higher. The list leaves out further states, from +2.1 up.", "Band gap (PBE+D3): none, so it is a metal. The density of states at the Fermi level, averaged over about 0.1 eV, is 0.83 per eV per atom. Its spin polarisation is 75%, in favour of the minority spin. It is on the verge of being a half-metal, and isn't counted as one: the majority spin has a gap of 3.11 eV, with the Fermi level within 0.05 eV of its lower edge."]}, "run_times": {"this_calculation": ["PBE+D3 single point, 5 runs (14 atoms): from 17 s (96 k-points, light settings) to 77 s (96 k-points, spin-polarised, light settings) on 4 vCPUs (AMD EPYC), summing to 4.0 min.", "PBE+D3 single point, 13 runs (spin-polarised): from 20 s (14 atoms, 120 k-points, light settings) to 97 s (28 atoms, 135 k-points) on 16 vCPUs, summing to 9.2 min.", "PBE+D3 relaxation, 3 runs (14 atoms, spin-polarised): from 42 s (120 k-points, 3 steps) to 10 min (120 k-points, 17 steps) on 16 vCPUs, summing to 14 min.", "PBE+D3 single point with band energies, 3 runs (14 atoms, 270 k-points, spin-polarised): from 79 s (bands at 30 k-points) to 1.9 min (bands at 216 k-points) on 16 vCPUs (AMD EPYC), summing to 4.6 min.", "s-dftd3, D3 dispersion energies at several volumes (14 atoms): 2 s on 4 vCPUs (AMD EPYC).", "Together these used 7.7 vCPU-hours."]}}